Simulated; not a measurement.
{"formula": "W0.5Fe1.5B", "space_group": "I4/mcm", "property": "random alloy", "of": {"alloy": "(W1-xFex)2B", "x": 0.75}, "method": {"name": "r²SCAN on a special quasirandom cell of 48 atoms, at 0 K and without the entropy of mixing", "program": "The DFT code, and icet 4.0 for the arrangement", "known_error": "We have no test on such alloys, and in our tests on eight alloys of two metals, the mixing energy missed the measured or fitted one by 17 meV per atom on average, and by 48 in Cu–Au."}, "notes": ["In our tests on metals, r²SCAN made strong magnets' moments 14% too large on average, and gave moments to many that have no magnetic order, which can also shift a mixing energy.", "r²SCAN puts the magnetic metals Cr, Fe and Co too low in energy beside many of their compounds, so one that has been made can seem unstable, most of all where that element is among its competing phases. In our tests, the formation energies of CoSb, Co₂P, Zr₂Co, HfCo₂, FeGe, FeSi and Cr₃Si lay about 0.1 to 0.2 eV per atom above measured ones, but those of Pt's alloys with Cr or Fe (CrPt₃, FePt, FePt₃ and Fe₃Pt) lay about as far below."], "structure": {"cell": {"a": 5.236, "c": 4.408}, "sites": [[{"W": 0.25, "Fe": 0.75}, "8h", 0.1681, 0.6681, 0], ["B", "4a", 0, 0, 0.25]], "relaxed_in": "r²SCAN", "starting_structure": "one between the relaxed W2B and Fe2B, both begun in the structure of W2B, which is a measured one from the Crystallography Open Database"}, "values": {"mixing_energy_meV_per_atom": 95.7, "interaction_parameter_eV_per_shared_site": 0.765, "formation_energy_eV_per_atom": -0.153, "net_spin_moment_μB_per_atom": 1.14, "mean_sizes_of_spin_moments_in_atomic_spheres_μB": {"Fe": 2.4, "W": 0.05, "B": 0.09}, "density_g_per_cm3": 10.25, "volume_Å3_per_atom": 10.07, "volume_above_vegards_law_percent": 2.0}, "ground_state": {"method": "r²SCAN", "program": "dft", "energy_above_hull_meV_per_atom": 126}, "notes_on_the_results": {"notes": ["Among measured and predicted phases the hull is of Fe2B (I4/mcm), W2FeB2 (P4/mbm) and Fe, and lies 30 meV per atom below the end members in this structure, from which the mixing energy is taken.", "The mixing energy takes the end members on the cell's own k-points, and would be 95.7 meV per atom with them on their usual meshes. In our tests on small cells of metals, the k-points left errors of up to 4 meV per atom in the mixing energy.", "The cell's spins were started in the ferromagnetic order that was found for Fe2B. No other start was tried, so a lower state may exist, and a real alloy's spins may be disordered. The mixing energy is taken from each end member's own lowest state, which for W2B has no moments.", "The structure is the supercell's average, in W2B's symmetry, and the atoms lie up to 0.28 Å from its sites. A learned potential took the relaxation's first steps, and DFT finished it.", "The formation energy is relative to ferromagnetic bcc Fe, bcc W and α-rhombohedral B."]}, "run_times": {"this_property": ["r²SCAN single point, 5 runs (6 atoms): from 4 s (8×8×8 k-mesh, light settings) to 8 s (8×8×8 k-mesh, spin-polarised, light settings) on 4 vCPUs, summing to 29 s.", "r²SCAN relaxation, 2 runs (6 atoms): 5 s (8×8×8 k-mesh, 7 steps) and 12 s (11×11×11 k-mesh, 5 steps) on 4 vCPUs.", "r²SCAN single point with band energies (6 atoms, 576 k-points, bands at 248 k-points): 10 s on 4 vCPUs (Intel Xeon 6975P-C).", "r²SCAN single point with density of states (6 atoms, 256 k-points, 2,048-point k-mesh for the density of states): 5 s on 4 vCPUs (Intel Xeon 6975P-C).", "r²SCAN+SOC single point with density of states (6 atoms, 256 k-points, 2,048-point k-mesh for the density of states): 24 s on 4 vCPUs (Intel Xeon).", "The learned potential PET-OMat, first guess at the structure, which DFT may not use (6 atoms): 7 s on 4 vCPUs (Intel Xeon).", "r²SCAN single point, 22 runs: from 4 s (6 atoms, 192 k-points, spin-polarised) to 13 s (6 atoms, 12×12×12 k-mesh, spin-polarised) on 4 vCPUs (AMD EPYC), summing to 2.6 min.", "r²SCAN single point, 3 runs (spin-polarised): from 5 s (12 atoms, 768 k-points) to 7.2 min (48 atoms, 6×6×6 k-mesh) on 16 vCPUs, summing to 7.5 min.", "r²SCAN relaxation, 5 runs (spin-polarised): from 4 s (6 atoms, 9×9×9 k-mesh, 6 steps) to 4.1 min (48 atoms, 5×5×5 k-mesh, 7 steps) on 16 vCPUs, summing to 4.6 min.", "r²SCAN relaxation, 2 runs (6 atoms, spin-polarised): 5 s (256 k-points, 2 steps) and 8 s (7×7×7 k-mesh, 7 steps) on 4 vCPUs (AMD EPYC).", "r²SCAN single point with band energies (6 atoms, 12×12×12 k-mesh, bands at 349 k-points, spin-polarised): 9 s on 16 vCPUs (Intel Xeon).", "The learned potential PET-OMat, relaxations of the shaken end members, with the choice of their supercell (48 atoms): 48 s on 4 vCPUs (Intel Xeon).", "icet and the learned potential PET-OMat, search for a special quasirandom structure, and its relaxation to start DFT from (48 atoms): 27 s on 4 vCPUs (Intel Xeon).", "Together these used 3.6 vCPU-hours.", "Of these, the runs added for a random alloy's supercell (methods run: r²SCAN, a learned potential) used 3.6 vCPU-hours.", "A calculation may also rest on runs that weren't added for it.", "Its runs, timed or not, include those on its pure end members."]}}